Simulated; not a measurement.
{"formula": "Ta4W3", "space_group": "I4/mmm", "property": "electric field gradients and quadrupole couplings", "method": {"name": "r²SCAN", "program": "dft", "known_error": "In our tests on 74 crystals, 83 quadrupole couplings of various elements lay typically 10% from the measured ones, and within 25% four times in five, though small ones can be far off."}, "notes": ["The gradients are for atoms at rest. Vzz is the tensor's principal value of largest size. A coupling is the size of eQVzz/h, for the isotope's tabulated quadrupole moment Q (Stone, IAEA, INDC(NDS)-0833, 2021). A site's number counts its element's sites in the structure's order.", "Spin–orbit coupling is left out, which can move the gradients at and beside Ta and W. In our tests it moved some heavy elements' by next to nothing, and Bi's in Bi₂Se₃ by over half.", "We haven't compared a gradient at W2 with measurement, so the known error doesn't cover it."], "caution": "Some of these results are doubtful; see the notes after them.", "values": {"sites": {"Ta1": {"Vzz_1e21_V_per_m2": 2.96, "asymmetry": 0.0, "Vzz_axis": "along c", "isotope": "181Ta", "quadrupole_coupling_size_MHz": 227, "highest_NQR_line_MHz": 48.6}, "Ta2": {"Vzz_1e21_V_per_m2": 3.62, "asymmetry": 0.0, "Vzz_axis": "along c", "isotope": "181Ta", "quadrupole_coupling_size_MHz": 277, "highest_NQR_line_MHz": 59.4}, "W1": {"Vzz_1e21_V_per_m2": null}, "W2": {"Vzz_1e21_V_per_m2": -3.94, "asymmetry": 0.0}}}, "structure": {"cell": {"a": 3.223, "c": 22.924}, "sites": [["Ta", "4e", 0, 0, 0.1454], ["Ta", "4e", 0, 0, 0.4304], ["W", "2a", 0, 0, 0], ["W", "4e", 0, 0, 0.2834]], "relaxed_in": "r²SCAN", "starting_structure": "a calculated one from the Alexandria database"}, "ground_state": {"method": "r²SCAN", "program": "dft", "energy_above_hull_meV_per_atom": 20, "magnetic_order": "none"}, "notes_on_the_results": {"notes": ["In 10²¹ V/m², Vzz comes out as +1.04 (asymmetry 0.00) at W1. That isn't given as a value, since it changes much with the k-points.", "By Löwdin's projections, Ta1's d orbitals hold 4.10 electrons, and dxy + dx²−y² − (dxz + dyz)/2 − dz² is −0.01, with z along the axis of Vzz; Ta2's d orbitals hold 4.12 electrons, and dxy + dx²−y² − (dxz + dyz)/2 − dz² is −0.01, with z along the axis of Vzz. These counts move charge from anions to cations, so they compare only between sites with like neighbours, and to about 0.03 electron. A positive imbalance makes Vzz more positive, but uneven p orbitals, which aren't counted, often outweigh it.", "At W2, a coarser mesh of k-points may change the gradient by up to a quarter, or by 0.04 × 10²¹ V/m² where it is small."]}, "run_times": {"this_property": ["r²SCAN single point with electric field gradients (7 atoms, 3,125 k-points): 10 s on 16 vCPUs (AMD EPYC).", "r²SCAN single point with electric field gradients (7 atoms, 1,600 k-points): 19 s on 4 vCPUs (AMD EPYC).", "r²SCAN single point (7 atoms, 675 k-points): 14 s on 4 vCPUs (AMD EPYC).", "Together these used 4.9 vCPU-minutes."]}}